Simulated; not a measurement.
{"film": "RhAl", "face": "RhAl(110)", "precursor": "RhF6", "co_reactants": ["AlCl3", "H2"], "about": "A calculated cycle of thermal atomic layer deposition (ALD), in growth on one face of the film itself, so it says nothing of nucleation on another material. Its values are calculated, and use a measurement only where they say so. The precursor and the process may never have been tried, and volatility wasn't calculated. * marks an adsorbed species, (g) a gas and (s) a solid. Formulas show which atoms are joined, and no multiple bonds.", "caveat": "In rev-vdW-DF2's tests of this slab with Cl, CO and an adatom, a finer k-mesh than the energies' moved an energy of adsorption by up to 0.04 eV (2.3%), a wider cell (where the site was the same) by 0.009 eV (0.5%), and more held layers by 0.06 eV (3.7%), where the percentages are of those energies' mean size.", "series": ["Thermal ALD on RhAl(110) with AlCl3 and then H2, in which the metal's precursor changes", "Thermal ALD on RhAl(110) from RhF6, in which the co-reactant changes", "Thermal ALD from RhF6 and AlCl3 and then H2, in which the film or its face changes"], "conditions": "RhF6 at 10 Pa for 2 s, then AlCl3 at 100 Pa for 10 s, then H2 at 100 Pa for 10 s, each followed by 5 s in vacuum. Single AlCl3 units are in equilibrium with larger molecules, which are taken to land as such units with no barrier.", "method": {"slab": "The slab was cut from the crystal at rev-vdW-DF2's lattice (a = 2.990 Å), and is 6.4 Å thick, with its lowest 50% of atoms held and Al and Rh outermost. In rev-vdW-DF2 it had the lowest surface energy of 8 endings of 5 low-index faces that aren't polar, each in its smallest cell, at chemical potentials midway between those of the film's equilibria with its two neighbouring solids.", "dft": "Plane-wave PAW DFT in our DFT code. Each adsorbed fragment and each step was calculated alone on a slab about 11 to 14 Å wide. Learned potentials proposed poses and paths, and rev-vdW-DF2 gave the structures and the adsorbates' harmonic vibrations. r²SCAN+rVV10, optB88-vdW and RPBE are single points on those. optB88-vdW is close kin to rev-vdW-DF2, so their agreement shows little. RPBE has no dispersion, and can leave a molecule unbound on those structures, which acts as a false barrier to its landing, so its kinetics means little for bulky precursors.", "network": "The steps were listed by rule: the loss of each ligand, the scissions of small fragments, chosen transfers of H and of ligands, and the ways to volatile products. A step outside that list may be faster. A metal complex or silane that any of our cycles doses is taken only in the pose in which it lands, even where a step makes it on the face. Some have a form that is lower by 0.2 to about 2 eV, so such a step can be far too slow. The co-reactant by itself runs on all this cycle's steps, which depend on the precursor's ligands, so its own deposit, and whether growth counts as self-limited, can differ greatly between cycles on one face.", "rates": "Harmonic transition-state theory, on the adsorbates' own modes less a saddle's lowest, with those under 50 cm⁻¹ raised to that, and ideal gases with their full entropy. There's no tunnelling, and equivalent paths count once. Diffusion and a molecule's landing in its adsorbed state are assumed to have no barrier. An atom joins or leaves a solid, with no barrier, as a bare adatom. On a flat face a lone one usually lies well above the solid, so the last ligand may leave more easily at a real step or island. A metal atom can also do so with one of the face's O, as at a kink, and in a further run with one halogen. Either can give etching, which may or may not be real. Where DFT's layers of a compound film's own elements, or of Al or Zn, gather into islands, atoms also pass straight between those and the solids, which can speed etching as well as growth, though a step's values are a lone adatom's. Other atoms first have to leave theirs.", "simulation": "Our own mean-field rate equations, with 15 sites a nm² and nothing fitted to measurements, ran from the clean face for up to 100 cycles. Residues can go on building up for thousands, so even a growth that isn't marked as still changing may later fall, or stop. By-products never return, one with a metal, Si or B but no C or H leaves no faster than its vapour pressure in that functional allows (where it isn't also a reactant, and the calculated solids and 100 Pa of O2 can make it up; RPBE's is often many powers of ten above the others', and can give false etching), and the face keeps its structure. In a cycle, residues stay on top and block the face, and a solid that their chemical potentials favour is only noted. The precursor was also run by itself, on the steps that all its cycles on this face share, and once more with its metal's carbides, nitrides, oxides and phosphides free to grow and one atomic layer of the film within reach. Any carbon of its own can also become graphite, with no barrier, in a third such run, and in no other. In those three its own O, and its N except on a nitride, are crowded as its other fragments are. No other solid has a surface of its own, so the model can miss the growth of an oxide that ends a real window. The cycles ended sooner only where they repeated exactly, or were very slow to integrate. Any others are marked as still changing if their deposit varied by over 5% plus 0.005 atoms a nm² in the last 30, unless they swing. A swing's mean can depend on the time steps. The metal and each calculated compound of the film's two elements can grow, with no barrier to nucleation or to mixing, though a bare metal atom reaches a compound only through its pure solid, and one atomic layer of the earlier film can react in each cycle, or in the whole of a reactant's run by itself. Many windows rest on that depth. Bare foreign adatoms that are under 1e-20 a site name no solid, unless the face also holds islands of them, or bare carbon chains. A gas whose solids weren't calculated is assumed to have another halide's vapour pressure: RhCl3 takes RhI3's. In rev-vdW-DF2 at 300 °C, 37 pairs of one metal's like chlorides, bromides and iodides, of which at least one was under 100 Pa, differed by a mean 0.8 powers of ten (6% of the free energy of vaporisation), and Mo's and Rh's fluorides by up to 4.", "crowding": "A fragment's binding weakens as in DFT's layers of it, or of one with the same two or more atoms other than H, and steeply beyond the densest, which a small cell can make too sharp for a large ligand. Any other, and NH3, is raised by the layer's spreading pressure times its van der Waals footprint, and if it's volatile by at most its binding. Any attraction in DFT's layers is left out, unless single atoms gather into islands. A gas with a calculated vapour pressure counts as volatile above 1e-4 Pa, a sharp switch that can itself start or stop the growth. Only this cycle's own layers lend their curves, so another cycle on this face may crowd the same fragment differently. A molecule that may lie on top of the layer takes almost no room, so one that evaporates slowly can pile up past a layer. A metal complex's saddle is raised as its reactants are, and any other by the mean of its two sides. There are no hydrogen bonds between unlike species, so NH3 and H2O are hindered too much. In 5678 of our rev-vdW-DF2 calculations of a fragment or a saddle in a layer of another, made after this rule was chosen, the mean rise was 0.52 eV, and 0.80 eV by this rule, whose mean error was 0.50 eV (77% of the rises' mean size). 40% of those layers were of O, CO, Cl or F, and 75% on pure metals. A full layer can jam, since a step's products need their whole size in it, which can give a false lack of growth. Growth can be very sensitive to those sizes: making one residue 7% smaller cut one cycle's a hundredfold, and giving fragments that differ only in H their own sizes, in place of one, moved some onsets by over 200 K, in several functionals alike. The model also assumes that H crowds only H, that bare metal atoms crowd only each other, that a co-reactant's own O, N, halogen, Si, B, Al or Zn species crowd only each other (but for O beside a halide or oxide precursor), and that all the rest crowd each other. In DFT's layers those groups do crowd each other. The assumption stands in for a real layer's defects and for reactions on top of it, so the groups' amounts can add up to more than a real face holds. One further run has a single group."}, "checks_against_measurements": ["This model missed our pass mark against published processes (70% of each outcome right, and temperatures within 50 K, better than guessing their median and 75% in order). So did an earlier version, whose cases guided its changes. It ran at its own doses, on flat faces, and is fitted to no case, but wasn't built blind to any. Growth counted, self-limited or not, at any temperature that the paper tried, unless one foreign solid stayed favoured. The figures are rev-vdW-DF2's. Its new cases are too few for a pass. Of 6 processes that grew the metal, it grew it in 3, but all of those are just old cases with one more dose. In 6 that grew an oxide or a nitride, it grew no metal, but nothing else either. For 7 precursors, its temperatures of decomposition were a mean 219 K from the published ones (42% of the absolute temperature; +162 K with its sign), or 120 K (23%; +40 K) if their carbon can become graphite, against 85 K for guessing their median. Many of the published ones are only upper bounds, and one is disputed. On the old cases, which are no test of the changes, it grew the metal in 19 of the 24 that did (RPBE in 4, and rev-vdW-DF2 in 2 if every adsorbate crowds every other), and wrongly in 3 of the 11 that didn't. It was off by 78 K (16%; +58 K) in 18 lowest reported temperatures of growth, against 47 K for guessing, and by 267 K (50%; +255 K) in 8 of decomposition, or 126 K (24%; +37 K) with graphite, against 86 K. Temperatures outside 50 to 650 °C count as those ends, and without graphite 9 of the 15 precursors didn't decompose below 650 °C. Most of the processes that grew the metal burn the ligands of Ru, Rh or Ir, and none confirms the model's growth from a chloride, or of a silicide or an aluminide.", "Against the tabulated enthalpies of 26 whole reactions of 12 precursors (halides, carbonyls and RuO₄), for each molecule of precursor, the mean absolute error was 1.57 eV (47% of the mean size) in rev-vdW-DF2, 1.59 (47%) in r²SCAN+rVV10, 1.94 (57%) in optB88-vdW and 1.76 (52%) in RPBE. Every one was too far uphill in every method, so the methods' spread doesn't show this error. VASP repeated three of them in all but RPBE, and was a further 0.05 to 0.36 eV uphill (2% to 13% of the error). In rev-vdW-DF2, 93 differences between them of over 0.3 eV (5.1 on average) were 15% off, and 95% had the right sign. So rev-vdW-DF2 missed our pass mark (0.5 eV and 15%). For 3 that burn two precursors' ligands, the mean absolute error was 5.53 eV (8.9% of the mean size) in rev-vdW-DF2, 4.46 (7.1%) in r²SCAN+rVV10, 5.67 (9.1%) in optB88-vdW and 4.88 (7.8%) in RPBE. So rev-vdW-DF2 missed our pass mark (the same).", "Against 15 barriers of small molecules on Ru, Rh, Ir and NiAl, derived from measurements (three are those of functionals that match molecular beams, one of them RPBE), the mean absolute error was 0.41 eV (46% of the mean size) in rev-vdW-DF2, 0.50 (55%) in r²SCAN+rVV10, 0.35 (39%) in optB88-vdW and 0.16 (18%) in RPBE. On average rev-vdW-DF2 put the 7 from the gas 0.56 eV (77%) too low, the 5 splittings on the surface 0.29 eV (31%) too low and the 3 recombinations 0.28 eV (22%) too high. In rev-vdW-DF2, 29 differences between them of over 0.2 eV (0.87 on average) were 58% off, and 86% had the right sign. So rev-vdW-DF2 missed our pass mark (0.2 eV and 25%, with differences under 50% off and 85% right in sign). RPBE met it. Trends between faces are barely tested. No measured case had a halogen, a precursor or a large ligand, or was on Mo or a silicide.", "Against 9 binding energies of H, O and small molecules on Ru, Rh and Ir, derived from measurements, the mean absolute error was 0.33 eV (29% of the mean size) in rev-vdW-DF2, 0.49 (43%) in r²SCAN+rVV10, 0.33 (29%) in optB88-vdW and 0.29 (25%) in RPBE. In rev-vdW-DF2, all of them were too strong. RPBE's error is mostly that of NH₃ and two alkanes, which it binds too weakly or not at all. In rev-vdW-DF2, 7 differences between them of over 0.2 eV (0.61 on average) were 25% off, and 100% had the right sign. So rev-vdW-DF2 missed our pass mark (0.2 eV and 25%, with differences under 50% off and 85% right in sign). Trends between faces are barely tested. No measured case had a halogen, a precursor or a large ligand, or was on Mo or a compound."], "this_network": {"fragments": 38, "steps": {"with a saddle": 41, "with no saddle on their lowest proposed path": 3, "with an estimated top": 5, "dropped, since a fragment of theirs falls apart by itself": 3}, "layers": 7}, "how_steps_are_given": "Each functional's list is the reaction energy and the barrier (electronic, in eV), and log10 of the rate constant per second at 200, 300 and 400 °C. All are for the bare face, and count from reactants that lie apart, so crowding changes them. A rate is the constant times each reactant's coverage, and a landing's is for one site at its dose's pressure. The bonds and the prefactor are rev-vdW-DF2's, and the prefactor goes with the electronic barrier at 300 °C. The lists of fastest steps rank only scissions, chosen transfers and desorption, and not additions or most other reverse steps, which may be faster.", "cycle": {"simulation": "rev-vdW-DF2's at 250 °C", "outcome": "self-limited growth, off the film's composition", "its last cycle's balance for each Rh atom, to two figures, without traces but with side reactions, which an endless supply of gas can make huge": "4.8 RhF6(g) + 0.25 [AlCl3]2(g) + 3.2 AlCl3(g) + 6.2 H2(g) → Rh(s) + 1.2 RhF5(g) + 2.5 RhF4(g) + 3.7 AlCl2F(g) + 3.7 HCl(g) + 8.6 HF(g)", "doubt": "For its gases to leave at 250 °C, the model's crowding has to weaken their binding: RhF4's by at least 4.5 eV and RhF5's by at least 5.3 eV. On a real face they may stay, or react in another way.", "route": "One closed route along that cycle's net flows, for one unit of Rh. Others run beside it, so its net reaction needn't be the balance. On balance this route takes up no AlCl3.", "net": {"reaction": "RhF6(g) + 3 H2(g) → Rh(s) + 6 HF(g)", "electronic energy, and free energy at 200, 300 and 400 °C with each gas at 1 bar, in eV": {"rev-vdW-DF2": [-7.29, -8.49, -8.82, -9.14], "r²SCAN+rVV10": [-7.3, -8.5, -8.83, -9.15], "optB88-vdW": [-6.94, -8.14, -8.47, -8.79], "RPBE": [-7.35, -8.55, -8.88, -9.2]}, "agreement": "The functionals agree on the sign at 300 °C, where they differ by up to 0.41 eV, or 5% of its mean size.", "by_other_methods": {"about": "Enthalpy at 298 K, partly from measurement. The gases and the solid's free atoms are in each method, in Gaussians, with rev-vdW-DF2's vibrations. The atoms condense by their elements' measured enthalpies of sublimation (CRC Handbook, 2000), and a compound forms from its elements in rev-vdW-DF2. It has no spin–orbit coupling, whose lowering of a heavy atom would put deposition further downhill. No rate or simulation uses it. Against the tabulated enthalpies of 12 reductions of gaseous halides and oxides by H₂, the mean absolute error was 0.46 eV (20% of the mean size) in ωB97M-V, 0.55 (23%) in ωB97M(2) and 0.35 (15%) in CCSD(T). So ωB97M-V missed our pass mark (0.5 eV and 15%). On the 26 reactions by which the slabs' methods were checked, the mean absolute error was 0.72 eV (21% of the mean size) in ωB97M-V, 0.85 (25%) in ωB97M(2) and 0.32 (9.4%) in CCSD(T). On the 3 that burn ligands, the mean absolute error was 1.68 eV (2.7% of the mean size) in ωB97M-V, 1.68 (2.7%) in ωB97M(2) and 0.32 (2.1%) in CCSD(T) (on the 1 that gave a value). No scored case had Rh or Ir.", "enthalpy_at_25_°C_eV": {"CCSD(T)": -10.73, "ωB97M-V": -10.55, "ωB97M(2)": -9.75}}}, "doses": [{"dose": "RhF6", "sum": "RhF6(g) → Rh(s) + 6 F*", "steps": [{"step": "RhF6(g) → RhF6*", "rev-vdW-DF2": [-5.4, 0.0, 3.7, 3.7, 3.7], "r²SCAN+rVV10": [-6.0, 0.0, 3.7, 3.7, 3.7], "optB88-vdW": [-5.74, 0.0, 3.7, 3.7, 3.7], "RPBE": [-4.34, 0.0, 3.7, 3.7, 3.7]}, {"step": "RhF6* → RhF5* + F*", "note": "Its lowest proposed path had no saddle. Any further barrier is the height of a pose on that path over the lowest one.", "rev-vdW-DF2": [-3.31, 0.0, 13.0, 13.1, 13.1], "r²SCAN+rVV10": [-3.48, 0.0, 13.0, 13.1, 13.1], "optB88-vdW": [-3.47, 0.0, 13.0, 13.1, 13.1], "RPBE": [-3.27, 0.0, 13.0, 13.1, 13.1], "log10_prefactor": 13.1}, {"step": "RhF5* → RhF4* + F*", "rev-vdW-DF2": [-1.76, 0.02, 12.4, 12.4, 12.5], "r²SCAN+rVV10": [-1.57, 0.08, 11.7, 11.8, 12.0], "optB88-vdW": [-1.79, 0.02, 12.3, 12.4, 12.4], "RPBE": [-1.5, 0.04, 12.2, 12.2, 12.3], "bonds_at_the_saddle": "Rh–F 2.70 Å", "log10_prefactor": 12.6}, {"step": "RhF4* → RhF3* + F*", "note": "In DFT further bonds parted beyond its top.", "rev-vdW-DF2": [9.1, 10.2, 10.9], "r²SCAN+rVV10": [0.67, 0.67, 7.4, 8.7, 9.7], "optB88-vdW": [0.63, 0.63, 7.8, 9.0, 9.9], "RPBE": [0.25, 0.25, 11.9, 12.3, 12.6], "bonds_at_the_saddle": "Rh–F 3.02 Å", "log10_prefactor": 14.6}, {"step": "RhF3* → RhF2* + F*", "rev-vdW-DF2": [-0.9, 7.5, 8.4, 9.1], "r²SCAN+rVV10": [-0.85, 0.3, 9.7, 10.2, 10.6], "optB88-vdW": [-0.99, 8.2, 9.0, 9.5], "RPBE": [-0.88, 0.59, 6.6, 7.7, 8.5], "bonds_at_the_saddle": "Rh–F 2.15 Å", "log10_prefactor": 12.9}, {"step": "RhF2* → RhF* + F*", "note": "In DFT further bonds parted beyond its top.", "rev-vdW-DF2": [0.16, 0.46, 8.6, 9.5, 10.1], "r²SCAN+rVV10": [0.25, 0.61, 7.0, 8.2, 8.9], "optB88-vdW": [0.19, 0.39, 9.4, 10.1, 10.6], "RPBE": [-0.01, 0.42, 9.1, 9.9, 10.4], "bonds_at_the_saddle": "Rh–F 2.41 Å", "log10_prefactor": 13.5}, {"step": "RhF* → Rh* + F*", "rev-vdW-DF2": [-0.54, 0.41, 8.3, 9.0, 9.6], "r²SCAN+rVV10": [-0.56, 0.35, 8.9, 9.5, 10.0], "optB88-vdW": [-0.63, 0.38, 8.6, 9.3, 9.8], "RPBE": [-0.52, 0.5, 7.3, 8.2, 8.9], "bonds_at_the_saddle": "Rh–F 2.50 Å", "log10_prefactor": 12.6}, {"step": "Rh* → Rh(s)", "reaction_energy_eV": {"rev-vdW-DF2": -1.04, "r²SCAN+rVV10": -1.07, "optB88-vdW": -0.93, "RPBE": -0.76}}]}, {"dose": "H2", "sum": "3 H2(g) + 6 F* → 6 HF(g)", "steps": [{"step": "H2(g) → H2*", "times": "3", "rev-vdW-DF2": [-0.52, 0.0, 5.8, 5.7, 5.7], "r²SCAN+rVV10": [-0.71, 0.0, 5.8, 5.7, 5.7], "optB88-vdW": [-0.41, 0.0, 5.8, 5.7, 5.7], "RPBE": [-0.3, 0.0, 5.8, 5.7, 5.7]}, {"step": "H2* + F* → HF* + H*", "times": "6", "rev-vdW-DF2": [0.61, 0.66, 5.5, 6.8, 7.7], "r²SCAN+rVV10": [0.73, 0.76, 4.5, 6.0, 7.0], "optB88-vdW": [0.69, 0.74, 4.7, 6.1, 7.1], "RPBE": [0.46, 0.64, 5.9, 7.1, 7.9], "bonds_at_the_saddle": "H–H 1.94 Å, H–F 0.98 Å", "log10_prefactor": 12.7}, {"step": "HF* → HF(g)", "times": "6", "rev-vdW-DF2": [0.24, 0.24, 11.4, 11.7, 11.9], "r²SCAN+rVV10": [0.26, 0.26, 11.1, 11.5, 11.7], "optB88-vdW": [0.26, 0.26, 11.2, 11.5, 11.8], "RPBE": [0.1, 0.1, 12.9, 12.9, 13.0], "log10_prefactor": 13.8}, {"step": "2 H* → H2*", "times": "3", "rev-vdW-DF2": [0.47, 0.48, 7.8, 8.9, 9.7], "r²SCAN+rVV10": [0.49, 0.49, 7.6, 8.8, 9.6], "optB88-vdW": [0.48, 8.0, 9.1, 9.9], "RPBE": [0.43, 8.3, 9.3, 10.0], "bonds_at_the_saddle": "H–H 1.18 Å", "log10_prefactor": 13.2}]}]}, "competing_reactions": {"fastest_steps_of_each_reactant_and_ligand": {"RhF6*": [{"step": "RhF6* + AlCl2* → RhF5* + AlCl2F*", "note": "Its top isn't a converged saddle, but is held where a learned potential's was.", "rev-vdW-DF2": [-3.94, 0.0, 13.0, 13.1, 13.1], "r²SCAN+rVV10": [-4.23, 0.0, 13.0, 13.1, 13.1], "optB88-vdW": [-4.08, 0.0, 13.0, 13.1, 13.1], "RPBE": [-3.75, 0.0, 13.0, 13.1, 13.1], "log10_prefactor": 13.1}, {"step": "RhF6* + AlCl3* → RhF5* + AlCl3F*", "note": "Its top isn't a converged saddle, but is held where a learned potential's was.", "rev-vdW-DF2": [-3.8, 0.0, 13.0, 13.1, 13.1], "r²SCAN+rVV10": [-4.11, 0.0, 13.0, 13.1, 13.1], "optB88-vdW": [-3.98, 0.0, 13.0, 13.1, 13.1], "RPBE": [-3.69, 0.0, 13.0, 13.1, 13.1], "log10_prefactor": 13.1}, {"step": "RhF6* → RhF5* + F*", "values": "as above"}, {"step": "RhF6* → RhF6(g)", "rev-vdW-DF2": [5.4, 5.4, -41.4, -31.5, -24.6], "r²SCAN+rVV10": [6.0, 6.0, -47.8, -36.8, -29.1], "optB88-vdW": [5.74, 5.74, -45.1, -34.6, -27.2], "RPBE": [4.34, 4.34, -30.2, -22.3, -16.7], "log10_prefactor": 15.9}], "AlCl3*": [{"step": "RhF6* + AlCl3* → RhF5* + AlCl3F*", "values": "as above"}, {"step": "AlCl3* → AlCl2* + Cl*", "rev-vdW-DF2": [-0.16, 0.0, 12.9, 12.9, 12.8], "r²SCAN+rVV10": [-0.18, 0.0, 13.0, 13.1, 13.1], "optB88-vdW": [-0.12, 0.02, 12.5, 12.5, 12.6], "RPBE": [-0.13, 0.06, 12.2, 12.3, 12.3], "bonds_at_the_saddle": "Al–Cl 2.92 Å", "log10_prefactor": 12.9}, {"step": "AlCl3* → AlCl3(g)", "rev-vdW-DF2": [1.94, 1.94, -3.5, -0.1, 2.3], "r²SCAN+rVV10": [2.15, 2.15, -5.7, -1.9, 0.7], "optB88-vdW": [1.94, 1.94, -3.5, -0.1, 2.2], "RPBE": [0.94, 0.94, 7.1, 8.6, 9.7], "log10_prefactor": 16.9}], "H2*": [{"step": "H2* → 2 H*", "rev-vdW-DF2": [-0.47, 0.01, 13.0, 13.1, 13.1], "r²SCAN+rVV10": [-0.49, 0.0, 13.0, 13.1, 13.1], "optB88-vdW": [0.03, 13.0, 13.1, 13.1], "RPBE": [-0.43, 0.02, 13.0, 13.1, 13.1], "bonds_at_the_saddle": "H–H 1.18 Å", "log10_prefactor": 13.2}, {"step": "H2* → H2(g)", "rev-vdW-DF2": [0.52, 0.52, 9.4, 10.3, 10.9], "r²SCAN+rVV10": [0.71, 0.71, 7.3, 8.5, 9.4], "optB88-vdW": [0.41, 0.41, 10.5, 11.2, 11.6], "RPBE": [0.3, 0.3, 11.7, 12.1, 12.5], "log10_prefactor": 14.8}, {"step": "H2* + F* → HF* + H*", "values": "as above"}]}, "the_precursor_alone": {"about": "One dose and purge of the precursor on the clean face at 400 °C, in rev-vdW-DF2's simulation.", "gases_given_off_less_taken_up_per_nm2": {"RhF6(g)": -17, "RhF5(g)": 12, "RhF4(g)": 3.1, "AlF(g)": 0.78, "AlF3(g)": 0.56}, "left_on_each_nm2": {"F*": 15, "AlF3*": 4.8, "Rh*": 0.52}, "doubt": "For its gases to leave at 400 °C, the model's crowding has to weaken their binding: RhF5's by at least 4.8 eV and RhF4's by at least 3.9 eV. On a real face they may stay, or react in another way.", "one_of_its_routes": "RhF6(g) → RhF5(g) + F*", "steps": [{"step": "RhF6(g) → RhF6*", "values": "as above"}, {"step": "RhF6* → RhF5* + F*", "values": "as above"}, {"step": "RhF5* → RhF5(g)", "rev-vdW-DF2": [7.18, 7.18, -59.2, -46.0, -36.8], "r²SCAN+rVV10": [7.86, 7.86, -66.5, -52.0, -41.9], "optB88-vdW": [7.57, 7.57, -63.4, -49.5, -39.7], "RPBE": [6.04, 6.04, -47.0, -36.0, -28.2], "log10_prefactor": 17.1}]}, "by_thermodynamics": {"about": "Each reactant's most favourable overall reaction by itself or with the film, whatever its rate, among the calculated solids and this network's gases, by rev-vdW-DF2's free energy at 300 °C.", "RhF6": {"reaction": "2 RhAl(s) + RhF6(g) → 2 AlF3(s) + 3 Rh(s)", "electronic energy, and free energy at 200, 300 and 400 °C with each gas at 1 bar, in eV": {"rev-vdW-DF2": [-16.15, -14.95, -14.73, -14.5], "r²SCAN+rVV10": [-17.1, -15.91, -15.68, -15.45], "optB88-vdW": [-16.87, -15.68, -15.45, -15.22], "RPBE": [-13.9, -12.7, -12.48, -12.25]}, "agreement": "The functionals agree on the sign at 300 °C, where they differ by up to 3.20 eV, or 22% of its mean size."}, "AlCl3": {"reaction": "AlCl3(g) → 1/2 [AlCl3]2(g)", "electronic energy, and free energy at 200, 300 and 400 °C with each gas at 1 bar, in eV": {"rev-vdW-DF2": [-0.63, -0.22, -0.14, -0.06], "r²SCAN+rVV10": [-0.72, -0.3, -0.23, -0.15], "optB88-vdW": [-0.65, -0.24, -0.16, -0.08], "RPBE": [-0.46, -0.05, 0.03, 0.11]}, "agreement": "The functionals disagree on the sign at 300 °C, where they differ by up to 0.26 eV, or 186% of its mean size."}, "H2": "none"}, "decomposition_in_the_gas": {"method": "Single points in Gaussian bases in our DFT code, on PBE0-D3(BJ) structures, for the single steps that a search with the learned potential OrbMol-v2 found likeliest. Saddles have transition-state theory's rates, and bonds that break without one a ceiling, from rejoining at every collision. The rates are for 10 Pa of the vapour in 100 Pa of N2, and are forward ones alone, so less is lost where the products rejoin. Surfaces, chains and routes of several steps aren't counted, and can be far faster. Against 5 measured rates of silanes' and aluminium alkyls' eliminations at high pressure, the rates were off by a mean factor of 18.1 in ωB97M-V, 19.8 in PBE0-D3(BJ) and 86.0 in r²SCAN-D4. As free-energy barriers, in ωB97M-V, 8 differences between them of over 0.2 eV (0.68 on average) were 29% off, and 100% had the right sign. So ωB97M-V missed our pass mark (tenfold, with differences under 50% off and 85% right in sign). No transition metal's rate was checked, nor the slowing at low pressure. These rates aren't in the simulation.", "RhF6": {"fastest_at_400_°C": "RhF6 → RhF5 + F", "doubts": ["The total lacks RhF6 → RhF4 + F2, which has no rate but may be faster."], "log10 of a ceiling on the calculated channels' forward rate per second at 200, 300 and 400 °C": {"ωB97M-V": [-1.2, 1.2, 2.8], "PBE0-D3(BJ)": [-3.8, -0.8, 1.2], "r²SCAN-D4": [-11.2, -6.3, -3.1], "ωB97M(2)": [-4.0, -0.9, 1.1], "CCSD(T)": [-1.9, 0.7, 2.3]}}, "AlCl3": {"fastest_at_400_°C": "AlCl3 → AlCl2 + Cl", "log10 of a ceiling on the calculated channels' forward rate per second at 200, 300 and 400 °C": {"ωB97M-V": [-40.4, -30.4, -24.0], "PBE0-D3(BJ)": [-38.6, -28.8, -22.6], "r²SCAN-D4": [-38.8, -29.1, -22.9], "ωB97M(2)": [-39.3, -29.6, -23.4], "CCSD(T)": [-39.3, -29.6, -23.4]}, "notes_on_the_results": {"doubts": ["The splitting of Al2Cl6 isn't counted as decomposition. In ωB97M-V, 0.134% of the formula units in 10 Pa are single AlCl3 at 100 °C, and 99.8% at 400 °C. The total lacks their reactions with each other, and the oligomers' own channels."]}}, "H2": {"fastest_at_400_°C": "H2 → 2 H", "log10 of a ceiling on the calculated channels' forward rate per second at 200, 300 and 400 °C": {"ωB97M-V": [-39.8, -31.6, -25.8], "PBE0-D3(BJ)": [-38.0, -30.1, -24.5], "r²SCAN-D4": [-39.4, -31.3, -25.6], "ωB97M(2)": [-39.8, -31.6, -25.8], "CCSD(T)": [-40.2, -31.9, -26.1]}}}}, "simulated_growth": {"about": "Simulated every 25 °C. Growth is the metal's atoms a nm² in the last cycle, and counts from 0.15. It's unlimited, as in chemical vapour deposition, if it's over 30 or if a dose of the precursor by itself still deposits over a quarter as much after 200 to 1,900 s of it, on the shared steps, which lack any traps or routes that this cycle's add. That deposit may then still be changing, by tenfold or more. What one reactant deposits otherwise is named at about that share, and etching is a net loss of the metal. Such rates assume an endless supply of gas. Self-limited growth needn't be saturated, since the cycle may clear the residues that stop a reactant by itself. A window is where growth is self-limited, the metal's share of the deposit is within 9 at.% of the film's, the precursor doesn't go on depositing with its residues, and no foreign solid is named. One is named only if it's favoured at the end of every dose (in unlimited growth, of the precursor's), among the elements and the incomplete set of compounds, nearly all binary, that were calculated. The face also has to hold over one atom a nm² of each of its foreign elements, even if only in whole ligands, so a solid may be favoured within a window too. Of several, the one that gains most for each of its atoms is named, though another may be more stable. Where the cycles swing, and no solid passes that test in all of them, one that passes it in over half of them is named. All four functionals put every checked deposition from a halide, a carbonyl or RuO4 too far uphill, by about half of its enthalpy's mean size, so a lack of growth, or etching, may be false even where they agree.", "doubt": "AlCl2F or AlF3 or RhF4 or RhF5 leaves as fast as its vapour pressure in the model allows at 75 to 125 and 375 °C in rev-vdW-DF2; 150 to 225 and 500 to 525 °C in r²SCAN+rVV10; 125 to 175 and 425 °C in optB88-vdW; 150 °C in RPBE. That rate is an upper bound, and the pressure can be several powers of ten off, so any etching, onset or end of growth there is unsure. Near or below the simulated amounts of Cl* and F*, DFT's layers rebuild the face or react, so their saturation is unsure, and a real face may go on reacting.", "rev-vdW-DF2": {"outcomes": {"50 to 100 °C": "self-limited growth, off the film's composition, with solid AlF3 favoured", "125 to 150 °C": "no growth of RhAl, with solid AlF3 favoured", "175 °C": "self-limited growth, off the film's composition, with solid AlF3 favoured", "200 to 650 °C": "self-limited growth, off the film's composition"}, "°C": [100, 150, 200, 250, 300, 350, 400], "Rh in a cycle": [0.36, 0.014, 0.64, 1.3, 1.9, 2.2, 2.4], "Al in a cycle": [0, 0, 0, 0, 0, 0, 0], "Rh from the precursor alone": [0, 0, 0, 0, 0, 0, 0], "where_the_layer_swings_from_cycle_to_cycle_so_that_the_last_ones'_mean_is_given": "200 °C"}, "r²SCAN+rVV10": {"outcomes": {"50 to 225 °C": "self-limited growth, off the film's composition, with solid AlF3 favoured", "250 to 650 °C": "self-limited growth, off the film's composition"}, "°C": [100, 150, 200, 250, 300, 350, 400], "Rh in a cycle": [0.91, 1.7, 0.75, 1.9, 2.2, 2.3, 2.5], "Al in a cycle": [0, 0, 0, 0, 0, 0, 0], "Rh from the precursor alone": [0, 0, 0, 0, 0, 0, 0]}, "optB88-vdW": {"outcomes": {"50 °C": "no growth of RhAl, with solid AlF3 favoured", "75 to 150 °C": "self-limited growth, off the film's composition, with solid AlF3 favoured", "175 to 200 °C": "no growth of RhAl, with solid AlF3 favoured", "225 °C": "self-limited growth, off the film's composition, with solid AlF3 favoured", "250 to 650 °C": "self-limited growth, off the film's composition"}, "°C": [100, 150, 200, 250, 300, 350, 400], "Rh in a cycle": [0.36, 0.44, 0.035, 0.95, 1.8, 2.2, 2.3], "Al in a cycle": [0, 0, -0.034, 0, 0, 0, 0], "Rh from the precursor alone": [0, 0, 0, 0, 0, 0, 0], "at_50_°C_where_the_cycles_give_no_growth": {"left_on_each_nm2": {"AlCl3F*": 3.4, "RhF4*": 3.1, "F*": 1.0, "AlF3*": 0.21}, "most_limiting_step": "RhF3* → RhF2* + F*, in the dose and purge of H2. Its barrier on the bare face is 0.45 eV. Made ten times faster both ways, it raises the growth a few cycles later from 0.081 to 0.22, the most of 8 tried that pile up no residue. Over the last 20 of 200 more cycles the mean growth is 0.21 with that haste, and 0.081 without."}}, "RPBE": {"outcomes": {"50 to 125 °C": "no growth of RhAl, with solid AlF3 favoured", "150 to 175 °C": "self-limited growth, off the film's composition, with solid AlF3 favoured", "200 to 650 °C": "self-limited growth, off the film's composition"}, "°C": [100, 150, 200, 250, 300, 350, 400], "Rh in a cycle": [0, 0.2, 1.2, 1.9, 2.2, 2.3, 2.3], "Al in a cycle": [0, 0, 0, 0, 0, 0, 0], "Rh from the precursor alone": [0, 0, 0, 0, 0, 0, 0], "at_125_°C_where_the_cycles_give_no_growth": {"left_on_each_nm2": {"Cl*": 5.3, "F*": 4.8, "Rh*": 0.28}, "most_limiting_step": "H2* + F* → HF* + H*, in the dose and purge of H2. Its barrier on the bare face is 0.64 eV. Made ten times faster both ways, it raises the growth a few cycles later from 0.013 to 0.26, the most of 24 tried that pile up no residue. Over the last 20 of 200 more cycles the mean growth is 0.26 with that haste, and 0.013 without."}}, "rev-vdW-DF2, if every adsorbate crowds every other": {"50 to 250 °C": "no growth of RhAl, with solid AlF3 favoured", "275 to 650 °C": "self-limited growth, off the film's composition"}, "rev-vdW-DF2, if a metal atom can join or leave the film with one halogen, as at a kink": {"50 to 100 °C": "self-limited growth, off the film's composition, with solid AlF3 favoured", "125 to 150 °C": "no growth of RhAl, with solid AlF3 favoured", "175 °C": "self-limited growth, off the film's composition, with solid AlF3 favoured", "200 to 650 °C": "self-limited growth, off the film's composition"}}, "one_simulated_cycle": {"about": "Cycle 16 of rev-vdW-DF2's simulation at 250 °C, on each nm². Only the largest amounts are given.", "doses": [{"dose": "RhF6", "gases_given_off_less_taken_up": {"RhF6(g)": -6.3, "RhF4(g)": 3.4, "RhF5(g)": 1.6}, "left_after_its_purge": {"F*": 16, "Cl*": 3.1, "Rh*": 0.16}, "change_in_solids": {"Rh(s)": 1.3}}, {"dose": "AlCl3", "gases_given_off_less_taken_up": {"AlCl2F(g)": 4.9, "AlCl3(g)": -4.2, "[AlCl3]2(g)": -0.33}, "left_after_its_purge": {"F*": 11, "Cl*": 7.9, "Rh*": 0.16}, "change_in_solids": {}}, {"dose": "H2", "gases_given_off_less_taken_up": {"HF(g)": 11, "H2(g)": -8.1, "HCl(g)": 4.9}, "left_after_its_purge": {"Cl*": 3.1, "Rh*": 0.16}, "change_in_solids": {}}]}, "simulated_window_up_to_400_°C": {"rev-vdW-DF2": "none", "r²SCAN+rVV10": "none", "optB88-vdW": "none", "RPBE": "none", "agreement": "No functional has one.", "rev-vdW-DF2, if every adsorbate crowds every other": "none", "rev-vdW-DF2, if a metal atom can join or leave the film with one halogen, as at a kink": "none", "self-limited growth, without the window's other conditions": {"rev-vdW-DF2": "50 to 100 and 175 to 400 °C", "r²SCAN+rVV10": "50 to 400 °C", "optB88-vdW": "75 to 150 and 225 to 400 °C", "RPBE": "150 to 400 °C"}}}